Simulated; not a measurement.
{"formula": "KRhCdH6", "space_group": "P312", "property": "electric field gradients and quadrupole couplings", "method": {"name": "r²SCAN", "program": "dft", "known_error": "In our tests on 74 crystals, 83 quadrupole couplings of various elements lay typically 10% from the measured ones, and within 25% four times in five, though small ones can be far off."}, "notes": ["The gradients are for atoms at rest. Vzz is the tensor's principal value of largest size. A coupling is the size of eQVzz/h, for the isotope's tabulated quadrupole moment Q (Stone, IAEA, INDC(NDS)-0833, 2021).", "Our tests had no ²H.", "The remaining notes are on the crystal's structure and ground state.", "The gap in r²SCAN is typically 20 to 30% too narrow, by our tests."], "structure": {"cell": {"a": 4.881, "c": 5.711}, "sites": [["K", "1a", 0, 0, 0], ["Rh", "1d", "1/3", "2/3", 0.5], ["Cd", "1f", "2/3", "1/3", 0.5], ["H", "6l", 0.0697, 0.3983, 0.3211]], "relaxed_in": "r²SCAN", "starting_structure": "a calculated one from the Alexandria database"}, "values": {"sites": {"K": {"Vzz_1e21_V_per_m2": -1.71, "asymmetry": 0.0, "Vzz_axis": "along c", "isotope": "39K", "quadrupole_coupling_size_MHz": 2.5, "highest_NQR_line_MHz": 1.25}, "Rh": {"Vzz_1e21_V_per_m2": 0.067, "asymmetry": 0.0}, "Cd": {"Vzz_1e21_V_per_m2": 20.0, "asymmetry": 0.0}, "H": {"Vzz_1e21_V_per_m2": 1.11, "asymmetry": 0.31, "isotope": "2H", "quadrupole_coupling_size_MHz": 0.077, "highest_NQR_line_MHz": 0.063}}}, "ground_state": {"method": "r²SCAN", "program": "dft", "energy_above_hull_meV_per_atom": 0, "magnetic_order": "none"}, "run_times": {"this_property": ["r²SCAN single point with electric field gradients (9 atoms, 448 k-points): 11 s on 4 vCPUs (Intel Xeon)."]}}